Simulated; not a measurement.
{"formula": "Ba2Au2HgH6", "space_group": "C2/m", "property": "Mössbauer parameters", "of": {"nucleus": "197Au"}, "method": {"name": "r²SCAN", "program": "dft", "known_error": "Those of linear gold(I) were 11 to 38% too small, and those of square-planar gold(III) up to 1.9 mm/s off, most of all where the measured one is near zero."}, "notes": ["Spin–orbit coupling is left out, which can move the gradients at and beside Au and Hg. In our tests it moved some heavy elements' by next to nothing, and Bi's in Bi₂Se₃ by over half.", "The line was fitted to shifts from −1.47 to +2.45 mm/s, so one outside that range may be further off."], "caution": "The crystal's structure or ground state is in some doubt; see the notes after the results.", "values": {"sites": {"Au": {"isomer_shift_mm_per_s": null, "quadrupole_splitting_mm_per_s": 8.22, "Vzz_1e21_V_per_m2": 71.2, "asymmetry": 0.74, "Vzz_axis": "at 89° to its shortest bond (to H)"}}}, "structure": {"cell": {"a": 11.016, "b": 5.276, "c": 7.954, "beta": 121.71}, "sites": [["Ba", "4i", 0.2139, 0, 0.7425], ["Au", "4i", 0.4856, 0, 0.6746], ["Hg", "2a", 0, 0, 0], ["H", "4i", 0.3124, 0, 0.1397], ["H", "8j", 0.0483, 0.192, 0.3557]], "relaxed_in": "r²SCAN", "starting_structure": "a calculated one from the Alexandria database"}, "ground_state": {"method": "r²SCAN", "program": "dft", "energy_above_hull_meV_per_atom": 50, "magnetic_order": "none"}, "notes_on_the_results": {"notes": ["The parameters are for atoms at rest. Velocities are for the γ ray of 77.3 keV. The splitting has the sign of eQVzz, for the ground level's tabulated quadrupole moment Q of +547 mb (Stone, IAEA, INDC(NDS)-0833, 2021).", "At Au the isomer shift comes out as +3.69 mm/s.", "By Löwdin's projections in the DFT code, Au's d orbitals hold 9.61 electrons, and dxy + dx²−y² − (dxz + dyz)/2 − dz² is −0.09, with z along the axis of Vzz. These counts move charge from anions to cations, so they compare only between sites with like neighbours, and to about 0.03 electron. A positive imbalance makes Vzz more positive, but uneven p orbitals, which aren't counted, often outweigh it.", "The isomer shift is against a source in Pt, from the density at the nucleus by a straight line that is fitted to the measured shifts of 12 sites. It misses those by nearly a fifth of their range, so the shift isn't given as a value.", "The remaining notes are on the crystal's structure and ground state.", "Without spin–orbit coupling, a narrow gap in r²SCAN of a compound of Sb, Te, Hg or Tl can be too wide as well as too narrow."]}, "run_times": {"this_property": ["r²SCAN single point with electric field gradients (11 atoms, 200 k-points): 38 s on 4 vCPUs (Intel Xeon).", "r²SCAN single point (11 atoms, 200 k-points): 8 s on 4 vCPUs (AMD EPYC).", "Together these used 3.1 vCPU-minutes."]}}